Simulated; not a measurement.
{"formula": "BaBi2S4", "space_group": "Cmcm", "property": "band gap", "method": {"name": "HSE06, without phonons or spin–orbit coupling, but for the values that name the coupling", "program": "dft", "known_error": "In our tests on 56 compounds of Tl, Pb or Bi, HSE06 without spin–orbit coupling missed the measured gap by 0.5 eV on average, and was usually too wide."}, "notes": ["The change that spin–orbit coupling makes to the gap is from HSE06 made self-consistent with it.", "The gap with the coupling is the one to compare with measurement.", "In our tests on 16 gaps under 4 eV, HSE06 with the coupling was 0.2 eV narrower than measured on average, and it can be 1 eV narrower in an ionic crystal.", "Coordinates of k are in the reciprocal axes of the conventional cell.", "The remaining notes are on the crystal's structure and ground state.", "The ground state's two gaps alone don't show whether spin–orbit coupling has inverted the bands."], "caution": "The crystal's structure or ground state is in some doubt; see the notes after the results.", "values": {"band_gap_eV": 1.46, "gap_type": "direct", "valence_top_at": "zone-boundary point k = (0, 1, 0)", "conduction_bottom_at": "zone-boundary point k = (0, 1, 0)", "least_direct_gap_eV": 1.46, "band_gap_with_spin_orbit_eV": 0.72, "least_direct_gap_with_spin_orbit_eV": 0.72}, "structure": {"cell": {"a": 4.101, "b": 13.447, "c": 13.808}, "sites": [["Ba", "4c", 0, 0.112, 0.25], ["Bi", "8f", 0, 0.3659, 0.0696], ["S", "4a", 0, 0, 0], ["S", "4c", 0, 0.4428, 0.25], ["S", "8f", 0, 0.2674, 0.6142]], "relaxed_in": "r²SCAN+rVV10", "starting_structure": "a calculated one from the Alexandria database"}, "ground_state": {"method": "r²SCAN+rVV10", "program": "dft", "energy_above_hull_meV_per_atom": 32, "band_gap_eV": 1.17, "band_gap_with_spin_orbit_eV": 0.51, "magnetic_order": "none"}, "notes_on_the_results": {"notes": ["The remaining notes are on the crystal's structure and ground state.", "The crystal lies 32 meV per atom above another structure of this formula, one from the Materials Project in space group P-6."]}, "run_times": {"this_property": ["HSE06 single point with band energies, 3 runs (14 atoms, bands at 5 k-points): from 17 s (12 k-points) to 22 s (40 k-points) on 16 vCPUs (AMD EPYC), summing to 58 s.", "HSE06+SOC single point (14 atoms, 24 k-points): 95 s on 16 vCPUs (AMD EPYC).", "Together these used 41 vCPU-minutes."]}}